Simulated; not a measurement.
{"formula": "Mn3O4", "space_group": "I4_1/amd", "property": "the elastic constants, and the bulk, shear and Young's moduli", "method": {"name": "small strains, starting from the crystal as relaxed in BEEF-vdW", "program": "VASP 6.6.1", "run_in": "BEEF-vdW", "as_run": ["VASP strained the relaxed crystal, in BEEF-vdW."], "by_quantity": ["bulk modulus: BEEF-vdW, Hill's mean"], "in_general": "The cell is strained slightly along each independent direction, its atoms are relaxed, and the elastic constants are read from the stresses, in the ground state's own method and magnetic order. The moduli are Hill's means for a dense polycrystal at 0 K. They say how a perfect crystal gives at first, and nothing of when it yields or breaks. Our DFT code, VASP or ABINIT gives the forces and stresses, and our own scripts fit the constants to them. Outside our DFT code they also relax the atoms, and they correct VASP's stress for its cutoff."}, "notes": ["VASP strained the relaxed crystal, in BEEF-vdW."], "values": {"bulk_modulus_in_GPa": 111, "shear_modulus_in_GPa": 43, "Young's_modulus_in_GPa": 113}, "structure": {"origin_choice": 2, "cell": {"a": 5.795, "c": 9.716}, "sites": [["Mn", "4a", 0, 0.75, 0.125], ["Mn", "8d", 0, 0, 0.5], ["O", "16h", 0, 0.0269, 0.2548]], "relaxed_in": "BEEF-vdW", "starting_structure": "a measured one from the Crystallography Open Database"}, "notes_on_the_results": {"notes": ["Elastic constants in GPa (atoms relaxed under strains of about 1%, x along a and y in the plane of a and b, averaged over magnetic domains): C₁₁ = 232, C₁₂ = 74.8, C₁₃ = 78.3, C₃₃ = 120, C₄₄ = 43.6, C₆₆ = 24.8.", "A polycrystal, by Hill's mean: bulk modulus 111 GPa, shear modulus 42.6 GPa, Young's modulus 113 GPa, Poisson's ratio 0.33."]}, "run_times": {"this_calculation": ["The learned potential PET-OMat, finite-difference Hessian to precondition DFT's relaxation, 7 runs (14 atoms): 11 to 13 s each on 4 vCPUs (Intel Xeon), summing to 83 s.", "VASP, BEEF-vdW relaxation in a fixed cell for the elastic constants, 7 runs (14 atoms, 5×5×5 k-mesh, spin-polarised): from 8.0 min (2 steps) to 19 min (3 steps) on 16 vCPUs, summing to 1.7 h.", "Together these used 28 vCPU-hours."]}}